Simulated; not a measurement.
{"formula": "WMoSeS3", "space_group": "P3m1", "property": "infrared spectrum", "method": {"name": "r²SCAN+rVV10, from the harmonic vibrations at Γ and the Born charges, with the response to a field in r²SCAN", "program": "dft", "known_error": "In our tests of r²SCAN on 200 measured infrared and Raman lines of 41 crystals, half of the frequencies were within 1.6% and nine in ten within 7%, soft ones worst, but no intensity was compared with a measurement."}, "notes": ["By symmetry, the optical modes are 11A1 + 11E, seen in both Raman and infrared spectra.", "Only a few kinds of bond are examined in naming a mode's motion, so it may also stretch others.", "The lines are at their harmonic, transverse frequencies. Stability away from Γ wasn't calculated. Intensities are areas, averaged over directions and for a mole of the formula as it's written. A relative one has the largest as 100. Brackets give the direction of the field that is absorbed. Only the main shares of the kinetic energy are given.", "The values leave out spin–orbit coupling."], "caution": "Some of these results are doubtful; see the notes after them.", "values": {"infrared_active_lines": 22, "strongest_line_cm-1": 295, "its_intensity_km_per_mol": 48.5, "total_intensity_km_per_mol": 82.9, "highest_polar_longitudinal_frequency_cm-1": 468, "lines": [{"frequency_cm-1": 17, "symmetry": "E (⊥ c)", "relative_intensity": 0, "raman_active": true, "kinetic_energy": "W 38%, Se 30%, Mo 18%"}, {"frequency_cm-1": 19, "symmetry": "E (⊥ c)", "relative_intensity": 0, "raman_active": true, "kinetic_energy": "W 48%, S 30%, Mo 21%"}, {"frequency_cm-1": 27, "symmetry": "E (⊥ c)", "relative_intensity": 0, "raman_active": true, "kinetic_energy": "Mo 38%, S 27%, W 22%"}, {"frequency_cm-1": 31, "symmetry": "A1 (∥ c)", "relative_intensity": 0, "raman_active": true, "kinetic_energy": "W 37%, Se 31%, Mo 19%"}, {"frequency_cm-1": 34, "symmetry": "A1 (∥ c)", "relative_intensity": 0, "raman_active": true, "kinetic_energy": "W 49%, S 29%, Mo 21%"}, {"frequency_cm-1": 47, "symmetry": "A1 (∥ c)", "relative_intensity": 0, "raman_active": true, "kinetic_energy": "Mo 37%, S 27%, W 24%"}, {"frequency_cm-1": 172, "symmetry": "E (⊥ c)", "relative_intensity": 0, "raman_active": true, "kinetic_energy": "Se 100%"}, {"frequency_cm-1": 248, "symmetry": "A1 (∥ c)", "relative_intensity": 0, "raman_active": true, "kinetic_energy": "Se 100%"}, {"frequency_cm-1": 283, "symmetry": "E (⊥ c)", "relative_intensity": 0, "raman_active": true, "kinetic_energy": "S 100%", "motion": "stretches Mo–S"}, {"frequency_cm-1": 293, "symmetry": "E (⊥ c)", "relative_intensity": 0, "raman_active": true, "kinetic_energy": "S 100%", "motion": "stretches W–S"}, {"frequency_cm-1": 294, "symmetry": "E (⊥ c)", "relative_intensity": 2, "raman_active": true, "kinetic_energy": "S 98%", "motion": "stretches W–S"}, {"frequency_cm-1": 295, "symmetry": "E (⊥ c)", "relative_intensity": 100, "raman_active": true, "kinetic_energy": "Mo 61%, Se 37%"}, {"frequency_cm-1": 351, "symmetry": "E (⊥ c)", "relative_intensity": 12, "raman_active": true, "kinetic_energy": "S 74%, W 26%", "motion": "stretches W–S"}, {"frequency_cm-1": 351, "symmetry": "E (⊥ c)", "relative_intensity": 1, "raman_active": true, "kinetic_energy": "S 74%, W 26%", "motion": "stretches W–S"}, {"frequency_cm-1": 362, "symmetry": "A1 (∥ c)", "relative_intensity": 5, "raman_active": true, "kinetic_energy": "Mo 62%, Se 38%"}, {"frequency_cm-1": 379, "symmetry": "E (⊥ c)", "relative_intensity": 37, "raman_active": true, "kinetic_energy": "S 60%, Mo 40%", "motion": "stretches Mo–S"}, {"frequency_cm-1": 411, "symmetry": "A1 (∥ c)", "relative_intensity": 0, "raman_active": true, "kinetic_energy": "S 100%", "motion": "stretches Mo–S"}, {"frequency_cm-1": 420, "symmetry": "A1 (∥ c)", "relative_intensity": 0, "raman_active": true, "kinetic_energy": "S 100%", "motion": "stretches W–S"}, {"frequency_cm-1": 423, "symmetry": "A1 (∥ c)", "relative_intensity": 0, "raman_active": true, "kinetic_energy": "S 100%", "motion": "stretches W–S"}, {"frequency_cm-1": 434, "symmetry": "A1 (∥ c)", "relative_intensity": 6, "raman_active": true, "kinetic_energy": "S 75%, W 25%", "motion": "stretches W–S"}, {"frequency_cm-1": 436, "symmetry": "A1 (∥ c)", "relative_intensity": 0, "raman_active": true, "kinetic_energy": "S 75%, W 25%", "motion": "stretches W–S"}, {"frequency_cm-1": 467, "symmetry": "A1 (∥ c)", "relative_intensity": 8, "raman_active": true, "kinetic_energy": "S 61%, Mo 39%", "motion": "stretches Mo–S"}]}, "structure": {"cell": {"a": 3.201, "c": 25.276}, "sites": [["W", "1a", 0, 0, 0], ["W", "1b", "1/3", "2/3", 0.2461], ["Mo", "1a", 0, 0, 0.4917], ["Mo", "1b", "1/3", "2/3", 0.7455], ["Se", "1a", 0, 0, 0.6784], ["Se", "1a", 0, 0, 0.8125], ["S", "1a", 0, 0, 0.1847], ["S", "1a", 0, 0, 0.3075], ["S", "1b", "1/3", "2/3", 0.0614], ["S", "1b", "1/3", "2/3", 0.4305], ["S", "1b", "1/3", "2/3", 0.5529], ["S", "1b", "1/3", "2/3", 0.9386]], "relaxed_in": "r²SCAN+rVV10", "starting_structure": "a calculated one from the Alexandria database"}, "ground_state": {"method": "r²SCAN+rVV10", "program": "dft", "energy_above_hull_meV_per_atom": 10, "magnetic_order": "none"}, "notes_on_the_results": {"notes": ["The Born charges, as means over directions and each element's atoms, are −0.39 for W, −1.04 for Mo, 0.67 for Se and 0.25 for S. A line's dipole needn't follow from the mean Born charges, since their principal values run from −1.75 to −0.53 for Mo and from 0.25 to 0.87 for Se.", "The lowest vibration at Γ, at 17 cm⁻¹, is too near zero to tell whether the crystal would distort.", "The remaining notes are on the crystal's structure and ground state.", "At its size, the gap in r²SCAN+rVV10 is typically 20 to 40% too narrow, by our tests, and can be under half the real one."]}, "run_times": {"this_property": ["r²SCAN+rVV10 finite-difference Γ-point phonons with their ground state (12 atoms, 144 k-points): 2.0 min on 16 vCPUs (AMD EPYC).", "r²SCAN DFPT permittivity and Born charges with their ground state (12 atoms, 144 k-points, further k-points of its own for the field's response): 33 s on 16 vCPUs (AMD EPYC).", "Together these used 41 vCPU-minutes."]}}